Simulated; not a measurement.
{"formula": "Sr3P14", "space_group": "P2_1/c", "property": "point defect", "of": {"defect": "O on P's site", "site": ["P", "4e", 0.2526, 0.0021, 0.684]}, "method": {"name": "r²SCAN supercell at one k-point, searched from several starting structures in PBEsol, corrected for its size, and set against HSE06's band edges", "program": "VASP 6.6.1, with our DFT code for the band edges and the permittivity, and pydefect 0.10.1 for the correction", "known_error": "Twenty donors' levels were 0.15 eV from measured ones on average, but the seven deeper than 0.1 eV were 0.4 off and the worst 1.4; formation energies were 0.5 eV off for Schottky and Frenkel pairs, nearly all in halides, and a like calculation of neutral oxygen vacancies was 0.8 eV off."}, "notes": ["O₂ is taken as no richer than at 1000 K and 1 bar, and all else is at 0 K.", "The remaining notes are on the crystal's structure and ground state.", "The gap in r²SCAN is typically 20 to 30% too narrow, by our tests."], "caution": "Some of these results are doubtful; see the notes after them.", "values": {"host_band_gap_eV": 2.54, "stable_charges": [1, 0, -1, -2, -3], "transition_levels": [{"charges": "+1/0", "above_valence_band_eV": 1.53, "below_conduction_band_eV": 1.01}, {"charges": "0/-1", "above_valence_band_eV": 1.56, "below_conduction_band_eV": 0.98}, {"charges": "-1/-2", "above_valence_band_eV": 1.97, "below_conduction_band_eV": 0.57}, {"charges": "-2/-3", "above_valence_band_eV": 2.27, "below_conduction_band_eV": 0.27}], "formation_energy_with_fermi_level_at_valence_band_top_eV": {"+1": 1.12, "0": 2.65, "-1": 4.21, "-2": 6.18, "-3": 8.46}, "formation_energy_with_fermi_level_in_mid_gap_eV": 2.4, "growth_for_these_energies": {"favours_the_defect": "most", "chemical_potentials_from_elements_at_0_K_eV": {"O": -4.02, "P": -0.07}, "in_equilibrium_with": ["solid SrP₇ (structure by analogy)", "solid SrP₃ from the Materials Project", "solid Sr₃(PO₄)₂ from the Materials Project"]}, "unpaired_electrons": {"+1": 0, "0": 1, "-1": 0, "-2": 1, "-3": 0}, "capture_of_a_carrier": {"charge_before": 0, "captures": "hole", "zero_phonon_line_eV": 1.53, "relaxation_energy_eV": 1.01, "mean_phonon_energy_meV": 15, "huang_rhys_factor": 66.7, "classical_barrier_to_nonradiative_capture_eV": 0.07, "emission_peak_if_radiative_eV": null, "emission_width_at_300_K_eV": null}}, "structure": {"cell": {"a": 6.386, "b": 12.804, "c": 11.782, "beta": 122.72}, "sites": [["Sr", "2a", 0, 0, 0], ["Sr", "4e", 0.1954, 0.1578, 0.3872], ["P", "4e", 0.0273, 0.1472, 0.6461], ["P", "4e", 0.2454, 0.2273, 0.1376], ["P", "4e", 0.2526, 0.0021, 0.684], ["P", "4e", 0.2792, 0.0822, 0.859], ["P", "4e", 0.3796, 0.7079, 0.7287], ["P", "4e", 0.3888, 0.6758, 0.5485], ["P", "4e", 0.4266, 0.5516, 0.8186]], "relaxed_in": "r²SCAN", "starting_structure": "a calculated one from the Materials Project"}, "ground_state": {"method": "r²SCAN", "program": "our DFT code", "energy_above_hull_meV_per_atom": 3, "magnetic_order": "none"}, "notes_on_the_results": {"notes": ["Charges from +1 to −3 were calculated, in a supercell of 68 atoms whose images lie 11.8 Å apart. There, at one mean-value k-point, away from Γ, VASP relaxed 22 defect structures with PBEsol, and then, with r²SCAN, the best at each charge that the defect held. A relaxation stops, often at its first step in the second functional, once it is predicted to gain under 4 meV more in the first or 8 meV in the second, and that gain is counted. One that runs out of steps may have up to 50 meV left. The size correction (after Kumagai and Oba) uses a static permittivity of 12.0 to 15.0 by axis. Of three sites it is on the one that is lowest at a charge of +1, by 0.02 and 1.54 eV in PBEsol. Its other charges were started only there, and on another site its levels may differ. Of the seven sites that P has, only three were calculated.", "Aligned by the mean electrostatic potential, HSE06's valence-band top lies 0.29 eV below r²SCAN's, and its conduction-band bottom 0.16 eV above r²SCAN's, whose gap is 2.10 eV with the supercell's settings. Unless it is said below, a deep level stays put while those edges move, so its depth changes by that edge's shift.", "At a charge of +1, it has 2 P at 1.67 to 1.73 Å, where P had 3 P at 2.16 to 2.24 Å (of which 1 P is now 2.94 Å away), and lies 1.3 Å off the site, and one P atom has moved 1.0 Å towards the defect's site. At a charge of 0, with one unpaired electron and 43% of the atoms' spin on one P, it has 1 P at 1.58 Å, where P had 3 P at 2.16 to 2.24 Å (of which 2 P are now 3.03 to 3.34 Å away), and lies 1.3 Å off the site, and one Sr atom has moved 1.5 Å towards the defect's site. At a charge of −1, it has 1 P at 1.59 Å, where P had 3 P at 2.16 to 2.24 Å (of which 2 P are now 3.15 Å away), and lies 1.1 Å off the site, and one Sr atom has moved 1.5 Å towards the defect's site. At a charge of −2, with one unpaired electron and 43% of the atoms' spin on two P, it has 1 P at 1.62 Å, where P had 3 P at 2.16 to 2.24 Å (of which 2 P are now 3.28 to 3.40 Å away), and lies 1.4 Å off the site, and one Sr atom has moved 1.7 Å towards the defect's site. At a charge of −3, it has 1 P at 1.67 Å, where P had 3 P at 2.16 to 2.24 Å (of which 2 P are now 3.47 to 3.85 Å away), and lies 1.7 Å off the site, and one Sr atom has moved 2.0 Å towards the defect's site.", "These energies put the crystal 3 meV per atom above its competing phases of other formulas, which is within the functional's error, so it is taken as level with them, which narrows the chemical potentials' range or fixes them.", "At a charge of 0 the defect can capture a hole from the valence-band top, which frees 1.53 eV. The atoms then move, by 15.4 amu^½ Å in mass-weighted distance, and give 1.01 eV to phonons, so the emission peaks at 0.52 eV. Of that relaxation, 0.12 eV is the correction for the cell's size, mostly for the ions' polarisation beyond it. The motion and its forces are only those within the cell. By the forces that set off that motion, the phonons' mean energy is 15 meV, and so the Huang–Rhys factor is 67. That makes the band 0.29 eV wide at half its height in the cold, and 0.55 eV at 300 K. The two states' parabolas cross 0.07 eV up, which is the classical barrier to capture without light. Any error in HSE06's gap passes into these energies. Stiff modes rule the phonons' mean energy, so the Huang–Rhys factor is a lower bound. By these energies so much of what the capture frees goes to phonons that it would hardly give light, so its peak and width are only for information. In our tests in GaN, this method's emission peaks were 0.15 to 0.9 eV too low.", "At a charge of −3 at least one starting structure didn't settle, or rearranged the whole cell, and is left out. That near the conduction-band bottom, and at so high a charge, (−2/−3) may not lie in the gap at all, given the error of the correction for the cell's size.", "By this method, the last electron at a charge of −3 is bound hardly more deeply, if at all, than one that traps itself in the perfect crystal, which gains perhaps 0.25 eV with its self-interaction avoided. So it may belong or pass to the host, and that charge may not be stable. The charge 0 is stable by only 0.02 eV, which is within this method's error, so it may not be stable at all. Only the nearest neighbours are listed, so longer bonds may be left out. HSE06 often makes so wide a gap too narrow, by a few tenths of an eV or, in the widest, by over 2 eV, so levels may lie further from one edge or both than is given, and one just inside the true gap may be missed. The edges' error also passes into the formation energies of charged states, and of those with a shallow or localised carrier."]}, "run_times": {"this_property": ["Our DFT code, r²SCAN single point (34 atoms, 12 k-points): 18 s on 4 vCPUs (AMD EPYC).", "Our DFT code, HSE06 single point with band energies (34 atoms, 12 k-points, bands at 6 k-points): 5.8 min on 32 vCPUs (AMD EPYC).", "Our DFT code, r²SCAN single point with band energies (34 atoms, 45 k-points, bands at 4 k-points): 15 s on 16 vCPUs (AMD EPYC).", "Our DFT code, r²SCAN DFPT Γ-point phonons, permittivity and Born charges with their ground state (34 atoms, 24 k-points, further k-points of its own for the field's response): 5.3 min on 16 vCPUs (Intel Xeon).", "pydefect, finite-size charge corrections, 25 runs: 2 to 3 s each on 4 vCPUs, summing to 55 s.", "Its runs, timed or not, include those on the perfect crystal, and any on an element, but not those behind its hull of competing phases."]}}